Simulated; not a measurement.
{"formula": "Ba6As2P", "space_group": "P2_1/c", "property": "magnetic ground state among collinear orders", "method": {"name": "r²SCAN+rVV10", "program": "dft", "known_error": "On metals with no moment on V to Ni or in an f shell in our tests, it told rightly whether a magnet has a net moment or is an antiferromagnet in 4 of 7, gave moments to 7 of 18 that have no magnetic order, and made weak magnets' moments several times too large. Its competing phases and elements may have used any of our builds. Put on one zero, their energies agreed within 0.13 meV per atom in nine of ten, but about one magnetic run in fifty ended in another state."}, "notes": ["The moments are spins alone, and a site's is that within a sphere whose radius is about 0.4 of its atom's shortest bond.", "A label such as Ba2 counts that element's sites, in the structure's order."], "caution": "Some of these results are doubtful; see the notes after them.", "values": {"magnetic_order": "antiferromagnetic", "kind_of_order_is_decided_in_this_method": true, "net_moment_μB_per_formula_unit": 0.0, "site_moments_μB": {"Ba2": [0.01, -0.01], "As": [0.01, -0.01], "P": [0.01, -0.01]}, "list_of_orders": [{"order": "the ground state's order (spins opposed in all of the As–Ba2 pairs at 3.25 Å)", "energy_meV_per_magnetic_atom": -3.1}, {"order": "an opposed order", "energy_meV_per_magnetic_atom": -1.4}, {"order": "spins opposed in all of the Ba1–Ba1 pairs at 6.13 Å", "energy_meV_per_magnetic_atom": -1.0}, {"order": "parallel spins", "energy_meV_per_magnetic_atom": 0}]}, "structure": {"cell": {"a": 8.089, "b": 8.237, "c": 13.231, "beta": 116.83}, "sites": [["Ba", "4e", 0.0425, 0.1079, 0.2318], ["Ba", "4e", 0.287, 0.6952, 0.0999], ["Ba", "4e", 0.3741, 0.1971, 0.0597], ["As", "4e", 0.3381, 0.0872, 0.7892], ["P", "2a", 0, 0, 0]], "relaxed_in": "r²SCAN+rVV10", "starting_structure": "a calculated one from the Alexandria database"}, "ground_state": {"method": "r²SCAN+rVV10", "program": "dft", "energy_above_hull_meV_per_atom": 55}, "notes_on_the_results": {"notes": ["By their coarse meshes of k-points, the list's energies can be several meV off.", "Spins are parallel out to 3.20 Å, and opposed in all of the As–Ba2 pairs at 3.25 Å and in all of the Ba2–P pairs at 3.27 Å. Each spin is spread over several atoms or lies between them. The spin density's absolute value adds up to 1.59 μB per formula unit, and the moments within atomic spheres, without their signs, to 0.05. The state that counts as parallel spins has a net moment of 1.00 μB per formula unit, though part of that state's own spin density is opposed, so that its absolute value adds up to 1.72. DFT often gives a metal weak moments that the real one lacks, so this one's may not be real.", "This is the lowest state found from 23 collinear starts. The list's distances and energies, per magnetic atom, are from rougher runs with fewer k-points, on the structure relaxed from parallel spins. With the two compared states relaxed and with the full k-points, this state lies 3.1 meV per magnetic atom below parallel spins. Most of the moment lies outside the spheres of the atoms that count as magnetic, so these energies aren't couplings between those atoms' spins. The list leaves out the starts that lost their opposed spins, or that were compared only on other k-points, and some higher states. The atoms that count as magnetic here are 2/3 of the Ba, all of the As and all of the P.", "The ground state's bands, in r²SCAN+rVV10, touch or overlap only slightly, and that functional can close a real gap."]}}